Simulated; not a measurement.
{"formula": "PbO", "space_group": "P4/nmm", "property": "point defect", "of": {"defect": "V on Pb's site"}, "method": {"name": "r²SCAN+rVV10 supercell at one k-point, searched from several starting structures in PBEsol, relaxed in VASP, given its energies by single points in our DFT code, corrected for its size, and set against HSE06's band edges, with VASP's changes of energy in a larger supercell of 100 atoms", "program": "VASP 6.6.1 for the supercells' structures, with our DFT code for their energies, our DFT code for the band edges and the permittivity, and pydefect 0.10.1 for the correction", "known_error": "Twenty-nine levels of Ti to Cu, nearly all in tetrahedral semiconductors, were 0.2 eV from measured ones on average, but both in gaps of over 3.5 eV were 0.8 too high; formation energies were 0.5 eV off for Schottky and Frenkel pairs, nearly all in halides, and a like calculation of neutral oxygen vacancies was 0.8 eV off; those tests had no larger supercell. All those tests but the oxygen vacancies' had VASP's energies for the supercells, and not our DFT code's. The cells weren't relaxed again in our DFT code, which would usually change the energies only slightly. A capture's relaxation and emission peak are more sensitive to that."}, "notes": ["Charges from +3 to −1 were calculated, in a supercell of 48 atoms whose images lie 10.2 Å apart. There, at one mean-value k-point, away from Γ, VASP relaxed 21 defect structures with PBEsol, and then, with r²SCAN+rVV10, the best at each charge that the defect held. A relaxation stops, often at its first step in the second functional, once it is predicted to gain under 4 meV more in the first or 8 meV in the second, and that gain is counted. One that runs out of steps may have up to 50 meV left. The size correction (after Kumagai and Oba) uses a static permittivity of 8.5 to 19.5 by axis.", "O₂ is taken as no richer than at 1000 K and 1 bar, and all else is at 0 K.", "The remaining notes are on the crystal's structure and ground state.", "The gap in r²SCAN+rVV10 is typically 20 to 30% too narrow, by our tests."], "caution": "Some of these results are doubtful; see the notes after them.", "structure": {"origin_choice": 2, "cell": {"a": 3.979, "c": 5.012}, "sites": [["Pb", "2c", 0.25, 0.25, 0.2363], ["O", "2a", 0.75, 0.25, 0]], "relaxed_in": "r²SCAN+rVV10", "starting_structure": "a measured one from the Crystallography Open Database"}, "values": {"host_band_gap_eV": 1.89, "stable_charges": [2, 1, 0], "further_charges_may_be_stable": true, "transition_levels": [{"charges": "+2/+1", "above_valence_band_eV": 0.86, "below_conduction_band_eV": 1.03}, {"charges": "+1/0", "above_valence_band_eV": 1.79, "below_conduction_band_eV": 0.1}], "formation_energy_with_fermi_level_at_valence_band_top_eV": {"+3": 0.9, "+2": 0.21, "+1": 1.07, "0": 2.87, "-1": 5.26}, "formation_energy_with_fermi_level_in_mid_gap_eV": 2.02, "growth_for_these_energies": {"favours_the_defect": "most", "chemical_potentials_from_elements_at_0_K_eV": {"V": -3.62, "Pb": 0.0}, "in_equilibrium_with": ["elemental Pb", "solid Pb₄V₂O₉"]}, "unpaired_electrons": {"+2": 1, "+1": null, "0": null}, "capture_of_a_carrier": {"charge_before": 2, "captures": "electron", "zero_phonon_line_eV": 1.03, "relaxation_energy_eV": 0.71, "mean_phonon_energy_meV": 52, "huang_rhys_factor": 13.8, "classical_barrier_to_nonradiative_capture_eV": 0.04, "emission_peak_if_radiative_eV": null, "emission_width_at_300_K_eV": null}}, "ground_state": {"method": "r²SCAN+rVV10", "program": "our DFT code", "energy_above_hull_meV_per_atom": 0, "magnetic_order": "none"}, "notes_on_the_results": {"notes": ["Aligned by the mean electrostatic potential, HSE06's valence-band top lies 0.26 eV below r²SCAN+rVV10's, and its conduction-band bottom 0.13 eV above r²SCAN+rVV10's, whose gap is 1.50 eV with the supercell's settings. These values leave out spin–orbit coupling, which narrows the ground state's gap by 0.05 eV. Unless it is said below, a deep level stays put while those edges move, so its depth changes by that edge's shift.", "The formation energies and levels are from single points in our DFT code with r²SCAN+rVV10, at the same k-point, on the structures that VASP relaxed: the perfect cell's and the defect's at charges of +3, +2, +1, 0 and −1. The elements' energies are our DFT code's too, as the chemical potentials are. The structures, the spins, the orbitals that decide which states count, the changes in the larger supercell and the relaxation that follows a capture are VASP's. So are r²SCAN's own gap and band edges above.", "With r²SCAN+rVV10, VASP also relaxed the states that are stable or nearly so in a larger supercell, of 100 atoms whose images lie 12.9 Å apart, and corrected them likewise. That changed their energies by −0.03 eV at +2, 0.00 eV at +1 and +0.03 eV at 0. The results include those changes, while the structures, the relaxation that follows a capture and any other state's energy are the first cell's. Counting from the valence-band top, the first cell alone gave (+2/+1) at 0.83 eV; (+1/0) at 1.77 eV.", "At a charge of +2, with one unpaired electron and 82% of the atoms' spin on one V, it has 4 O at 1.84 Å, where Pb had 4 O at 2.32 Å, and lies 0.8 Å off the site. At a charge of +1, with two unpaired electrons and 90% of the atoms' spin on one V, it has 4 O at 1.84 to 1.98 Å, where Pb had 4 O at 2.32 Å, and lies 0.8 Å off the site. At a charge of 0, with three unpaired electrons and 89% of the atoms' spin on one V, it has 4 O at 1.99 Å, where Pb had 4 O at 2.32 Å, and lies 0.8 Å off the site.", "At a charge of +2 the defect can capture an electron from the conduction-band bottom, which frees 1.03 eV. The atoms then move, by 2.9 amu^½ Å in mass-weighted distance, and give 0.71 eV to phonons, so the emission peaks at 0.32 eV. Of that relaxation, 0.18 eV is the correction for the cell's size, mostly for the ions' polarisation beyond it. The motion and its forces are only those within the cell. By the forces that set off that motion, the phonons' mean energy is 52 meV, and so the Huang–Rhys factor is 14. That makes the band 0.45 eV wide at half its height in the cold, and 0.52 eV at 300 K. The two states' parabolas cross 0.04 eV up, which is the classical barrier to capture without light. Any error in HSE06's gap passes into these energies. Stiff modes rule the phonons' mean energy, so the Huang–Rhys factor is a lower bound. This isn't the light of a transition within V's own d or f shells, which wasn't calculated. By these energies so much of what the capture frees goes to phonons that it would hardly give light, so its peak and width are only for information. In our tests in GaN, this method's emission peaks were 0.15 to 0.9 eV too low.", "Where V has a partly filled d or f shell, its levels are less sure, since r²SCAN misplaces such a shell. The spin isn't settled, since in the first supercell, with no unpaired electrons the charge of +1 lies only about 0.13 eV higher than with two; and with one unpaired electron the charge of 0 lies only about 0.10 eV higher than with three. At a charge of +3 a state with two unpaired electrons lay lowest in PBEsol, but had some of its charge in a band. So the one that was kept, with no unpaired electrons, may be an excited state, and that charge more stable than it seems.", "At a charge of −1, where it isn't stable, the last carriers may be the band's own, which only so small a cell holds near the defect. Only the nearest neighbours are listed, so longer bonds may be left out."]}, "run_times": {"this_property": ["Our DFT code, r²SCAN single point, 2 runs (4 atoms): 4 s (108 k-points) and 4 s (490 k-points) on 4 vCPUs (Intel Xeon).", "Our DFT code, r²SCAN single point with band energies, 3 runs (4 atoms): from 3 s (108 k-points, bands at 89 k-points) to 5 s (216 k-points, bands at 4 k-points) on 4 vCPUs, summing to 12 s.", "Our DFT code, HSE06 single point with band energies (4 atoms, 108 k-points, bands at 1 k-point): 11 s on 16 vCPUs (AMD EPYC).", "Our DFT code, r²SCAN DFPT Γ-point phonons, permittivity and Born charges with their ground state (4 atoms, 192 k-points, further k-points of its own for the field's response): 22 s on 4 vCPUs (AMD EPYC).", "pydefect, finite-size charge corrections, 28 runs: 2 to 4 s each on 4 vCPUs (AMD EPYC), summing to 77 s.", "Our DFT code, r²SCAN+rVV10 single point, 6 runs (48 atoms, 1 k-point): from 21 s to 80 s (spin-polarised, charged cell) on 4 vCPUs (Intel Xeon), summing to 4.6 min.", "Our DFT code, r²SCAN+rVV10 single point with band energies (4 atoms, 216 k-points, bands at 4 k-points): 5 s on 4 vCPUs (Intel Xeon).", "Its runs, timed or not, include those on the perfect crystal, and any on an element, but not those behind its hull of competing phases."]}}